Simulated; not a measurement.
{"formula": "Hf5Mn4Ir", "space_group": "P4/mmm", "property": "orbital make-up of the electronic states", "method": {"name": "r²SCAN, with Löwdin's projections of the states", "program": "our DFT code", "known_error": "In our tests on 61 crystals, our DFT code and VASP agreed within 0.05 eV on a centre and 1 point on a share nine times in ten, but another choice of orbitals often changes a share by 10 to 60% of itself, and typically moves a centre by 0.1 eV, or by 0.3 for an early metal's d and 0.7 for a metal's p."}, "notes": ["Our DFT code projects the states on free atoms' orbitals, made orthogonal by Löwdin's method, and our own script averages over energy, so counts and shares are approximate.", "A shell's centre is the mean energy of the middle 80% of its filled states, over all its element's atoms, and its marks are the means around their 10% and 90% points. Its count includes its share of the bonds, so a formally empty shell has one too.", "Energies are from the Fermi level, and states are counted down to −12 eV, or −17 for Hf 5d. A shell may have gaps between its marks, so its centre is a mean and needn't be a level. Weight in a distant band can pull a mark far out, and the centre too.", "Densities of states are of both spins, and are converged to about 5%, except beside narrow peaks and in dips. Those at the Fermi level are averaged over about 0.1 eV, so beside a steep edge they take in its tail.", "The rest of the states lies in shells that aren't named, such as most elements' outer s, or in no orbital, as between the atoms. Most metals' empty p shells aren't projected on, so their neighbours' counts and shares take in part of that weight.", "These states are calculated without spin–orbit coupling, which would split Hf 5d and Ir 5d.", "The remaining notes are on the crystal's structure and ground state.", "r²SCAN can give a metal moments that are too large, or that the real one lacks, and can choose the wrong order.", "r²SCAN's large moments on Mn made several metals' volumes over 5% too large in our tests."], "values": {"filled_shells": {"Hf 5d": {"electrons_per_atom": 3.1, "centre_eV": -2.32, "lower_mark_eV": -4.5, "upper_mark_eV": -0.7}, "Mn 3d": {"electrons_per_atom": 5.9, "centre_eV": -1.78, "lower_mark_eV": -3.3, "upper_mark_eV": -0.5}, "Ir 5d": {"electrons_per_atom": 8.0, "centre_eV": -3.61, "lower_mark_eV": -5.1, "upper_mark_eV": -1.8}}, "states_at_the_fermi_level_per_eV_per_atom": 0.71, "mean_states_per_eV_per_atom_in_ranges_from_the_fermi_level": {"−1.5 to 0 eV": 1.22, "−0.3 to 0 eV": 0.69, "0 to 0.3 eV": 0.66, "0 to 1.5 eV": 0.77}, "shares_at_the_fermi_level_percent": {"Mn 3d": 45, "Hf 5d": 36, "Ir 5d": 4, "the rest": 15}, "states_at_the_fermi_level_per_eV_per_atom_of_its_element": {"Hf 5d": 0.51, "Mn 3d": 0.79, "Ir 5d": 0.29}}, "structure": {"cell": {"a": 3.195, "c": 16.252}, "sites": [["Hf", "1a", 0, 0, 0], ["Hf", "2g", 0, 0, 0.2095], ["Hf", "2g", 0, 0, 0.3964], ["Mn", "2h", 0.5, 0.5, 0.1025], ["Mn", "2h", 0.5, 0.5, 0.3028], ["Ir", "1d", 0.5, 0.5, 0.5]], "relaxed_in": "r²SCAN", "starting_structure": "a calculated one from the Alexandria database"}, "ground_state": {"method": "r²SCAN", "program": "our DFT code", "energy_above_hull_meV_per_atom": 120, "magnetic_order": "antiferromagnetic"}, "notes_on_the_results": {"notes": ["Within 1.5 eV of the Fermi level the density of states, per eV and atom and averaged over about 0.1 eV, is highest (1.70) at −1.20 eV. It stays above half of that from −1.88 to −0.38 eV, which reaches beyond those 1.5 eV. Within 1.5 eV of the Fermi level it is lowest (0.57) at +0.55 eV."]}, "run_times": {"this_property": ["Our DFT code, r²SCAN single point with density of states (10 atoms, 363 k-points, 1,764-point k-mesh for the density of states, spin-polarised): 82 s on 16 vCPUs (AMD EPYC)."]}}